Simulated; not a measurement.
{"formula": "C13H11CdCl2NO5", "space_group": "P2_1", "property": "surface energy and band edges", "of": {"face": "(1 1 -1)", "terminations": ["H (out of C2H2), with H (out of H2O) at 0.82 Å, C (out of C2HON) at 1.00 Å, CH (out of C2H2O) at 1.49 Å, H (out of HCl) at 1.70 Å, HN (out of CdH2NCl) at 1.84 Å and O at 2.12 Å beneath it as cut", "H, with CdHCl (out of CdH2NCl) at 0.18 Å, Cl (out of HCl) at 0.33 Å, CHO (out of C2H2O) at 0.63 Å, H at 0.78 Å, CHON (out of C2HON) at 0.97 Å, HO (out of H2O) at 1.17 Å, H at 1.42 Å, H at 1.61 Å, C at 1.72 Å, C at 1.85 Å, C2H (out of C2H2) at 2.01 Å and 2 C at 2.16 Å beneath it as cut"]}, "method": {"name": "r²SCAN+rVV10 on a slab", "program": "dft"}, "notes": ["The cut isn't flat, but goes round some atoms.", "The slab's two sides differ, so its energy and stress are their means, and any pair of numbers is in the order of the terminations.", "The slab is bare and stoichiometric. A learned potential (PET-OMat) chose its cut.", "The remaining notes are on the crystal's structure and ground state.", "The gap in r²SCAN+rVV10 is typically 20 to 30% too narrow, by our tests."], "caution": "Some of these results are doubtful; see the notes after them.", "values": {"mean_surface_energy_J_per_m2": null, "ionisation_energy_eV": null, "electron_affinity_eV": null}, "structure": {"cell": {"a": 7.793, "b": 6.932, "c": 13.344, "beta": 103.75}, "sites": [["N", "2a", 0.0196, 0.0109, 0.3473], ["H", "2a", 0.0558, 0.29, 0.3005], ["H", "2a", 0.0222, 0.2329, 0.6082], ["H", "2a", 0.1354, 0.0152, 0.4036], ["H", "2a", 0.0897, 0.9139, 0.125], ["H", "2a", 0.2195, 0.4414, 0.1104], ["H", "2a", 0.2374, 0.7924, 0.8268], ["H", "2a", 0.3188, 0.2126, 0.7304], ["H", "2a", 0.3365, 0.0906, 0.8855], ["H", "2a", 0.3971, 0.3299, 0.2487], ["H", "2a", 0.3714, 0.5524, 0.2476], ["H", "2a", 0.3709, 0.5871, 0.9912], ["Cd", "2a", 0.4909, 0.6944, 0.4961], ["C", "2a", 0.0252, 0.0044, 0.9178], ["C", "2a", 0.0323, 0.6672, 0.7117], ["C", "2a", 0.0782, 0.3506, 0.6587], ["C", "2a", 0.1931, 0.6649, 0.7816], ["C", "2a", 0.196, 0.0008, -0.0031], ["C", "2a", 0.2079, 0.9512, 0.0998], ["C", "2a", 0.241, 0.3428, 0.7271], ["C", "2a", 0.3015, 0.5022, 0.7895], ["C", "2a", 0.3478, 0.0523, 0.9653], ["C", "2a", 0.3713, 0.9552, 0.17], ["C", "2a", 0.3851, 0.9392, 0.2842], ["C", "2a", 0.4756, 0.5024, 0.8628], ["C", "2a", 0.4891, 0.552, 0.9656], ["O", "2a", 0.0158, 0.0562, 0.8292], ["O", "2a", 0.1126, 0.4443, 0.0488], ["O", "2a", 0.3856, 0.4429, 0.2039], ["O", "2a", 0.3781, 0.7758, 0.3239], ["O", "2a", 0.403, 0.0984, 0.3313], ["Cl", "2a", 0.2487, 0.4369, 0.4672], ["Cl", "2a", 0.2951, 0.9455, 0.5621]], "relaxed_in": "r²SCAN+rVV10", "starting_structure": "a measured one from the Crystallography Open Database", "slab": {"atoms": 264, "thickness_A": 20.2, "surface_cell": {"a": 10.43, "b": 13.76, "gamma": 75.5}}}, "ground_state": {"method": "r²SCAN+rVV10", "program": "dft", "energy_above_hull_meV_per_atom": 168, "magnetic_order": "none"}, "notes_on_the_results": {"notes": ["As cut, the slab has an electric field inside, from a polar cut or from charge that passes between its sides, and it wasn't relaxed. Another termination of this face needn't have one. Such a field tilts a slab's levels, and makes its energy depend on its thickness. So its figures are unreliable, and none is given as a value.", "The cut breaks 1.4 Cd–Cl (2.56 to 2.60 Å) and 0.7 Cd–O (2.35 Å) bonds per nm², besides 0.7 H–Cl (2.24 Å) contacts and 1.4 H···O (1.85 to 1.94 Å) hydrogen bonds, for the two new faces together.", "The remaining notes are on the crystal's structure and ground state.", "Its volume ends 7% smaller than in the measured structure from which it began. The calculation leaves out thermal and zero-point expansion."], "on_the_method": {"known_error": "None applies, since it gives no value."}}, "run_times": {"this_property": ["The learned potential PET-OMat, first guess at the structure, which DFT may not use (66 atoms): 51 s on 4 vCPUs (AMD EPYC).", "The learned potential PET-OMat, screening and relaxations of candidate slabs, 9 runs: from 7 s (at most 128 atoms) to 17 min (at most 200 atoms, 12 faces) on 16 vCPUs, summing to 40 min.", "r²SCAN+rVV10 single point, 16 runs: from 16 s (66 atoms, 18 k-points) to 2.1 min (264 atoms, 4 k-points, cell with vacuum) on 16 vCPUs (Intel Xeon), summing to 14 min.", "r²SCAN+rVV10 relaxation in a fixed cell, 4 runs (cell with vacuum): from 73 s (66 atoms, 9 k-points, 10 steps) to 4.7 min (198 atoms, 6 k-points, 15 steps) on 16 vCPUs (Intel Xeon), summing to 11 min.", "r²SCAN+rVV10 single point with band energies, 4 runs: from 13 s (66 atoms, 12 k-points, bands at 1 k-point) to 4.0 min (198 atoms, 6 k-points, bands at 14 k-points, cell with vacuum) on 16 vCPUs (Intel Xeon), summing to 6.6 min.", "HSE06 single point with band energies (66 atoms, 12 k-points, bands at 3 k-points): 1.8 min on 32 vCPUs (Intel Xeon).", "HSE06 single point, 2 runs (cell with vacuum): 52 s (66 atoms, 4 k-points) and 93 s (132 atoms, 2 k-points) on 16 vCPUs (Intel Xeon).", "Together these used 21 vCPU-hours.", "These runs were for 6 cuts of its faces together."]}}